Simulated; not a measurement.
{"formula": "Ba3WN4", "space_group": "Pnma", "property": "band gap", "method": {"name": "HSE06, without phonons or spin–orbit coupling, but for the values that name the coupling", "program": "dft", "known_error": "In our tests on 150 semiconductors to which it gave 1 to 4 eV, HSE06 missed the measured gap by 0.3 eV on average, and was up to about 1 eV too narrow in ionic ones."}, "notes": ["HSE06's band edges were sought on its k-mesh, at points where the ground state's bands lie at or near their edges, and where its own levels pointed to a narrower gap. So a place that symmetry doesn't fix is usually taken from those bands, and is only rough.", "The change that spin–orbit coupling makes to the gap is from HSE06 made self-consistent with it.", "Coordinates of k are in the reciprocal axes of the conventional cell."], "structure": {"cell": {"a": 8.135, "b": 9.12, "c": 8.574}, "sites": [["Ba", "4c", 0.1744, 0.25, 0.0331], ["Ba", "8d", 0.0403, 0.5296, 0.2748], ["W", "4c", 0.2218, 0.25, 0.5136], ["N", "4c", 0.0055, 0.25, 0.4382], ["N", "4c", 0.2147, 0.25, 0.7337], ["N", "8d", 0.1735, 0.5766, 0.9532]], "relaxed_in": "r²SCAN", "starting_structure": "a calculated one from the Alexandria database"}, "values": {"band_gap_eV": 3.11, "gap_type": "indirect, but nearly direct", "valence_top_at": "near k = (0.25, 0, 0)", "conduction_bottom_at": "Γ", "least_direct_gap_eV": 3.14, "least_direct_gap_at": "Γ", "band_gap_with_spin_orbit_eV": 3.11, "least_direct_gap_with_spin_orbit_eV": 3.14}, "ground_state": {"method": "r²SCAN", "program": "dft", "energy_above_hull_meV_per_atom": 28, "band_gap_eV": 2.47, "band_gap_with_spin_orbit_eV": 2.47, "magnetic_order": "none"}, "notes_on_the_results": {"notes": ["At their nearest, the two edges' k-points lie 0.19 Å⁻¹ apart.", "The remaining notes are on the crystal's structure and ground state.", "The crystal lies 28 meV per atom above another structure of this formula, one from the Materials Project in space group Pbca."]}, "run_times": {"this_property": ["HSE06 single point with band energies (32 atoms, 3×3×3 k-mesh, bands at 8 k-points): 59 s on 32 vCPUs (Intel Xeon).", "HSE06 single point with band energies (32 atoms, 8 k-points, bands at 1 k-point): 16 s on 16 vCPUs (AMD EPYC).", "HSE06+SOC single point with band energies (32 atoms, 8 k-points, bands at 1 k-point): 92 s on 32 vCPUs (Intel Xeon).", "Together these used 85 vCPU-minutes."]}}